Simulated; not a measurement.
{"formula": "Sr2IBr3", "space_group": "R-3m", "property": "refractive index and optical absorption", "method": {"name": "r²SCAN+rVV10 by independent particles, moved to HSE06's gap, without excitons, local fields, phonons or spin–orbit coupling", "program": "dft", "known_error": "In our tests on 54 crystals with direct gaps over 1.2 eV, it missed the refractive index measured below the gap by 3% on average, while Abbe numbers were about a quarter too high, and absorption near the edge was often only half the measured."}, "notes": ["Local fields would lower the index and the absorption most for light polarised perpendicular to its layers. In our tests on four layered semiconductors, that index less the one within the layers was 0.2 to 0.6 too high, so a large birefringence may be half the real one, and a small one many times too small or of the wrong sign. If p, d or f levels of I form a band edge, spin–orbit coupling mixes them, which can shrink the spread between polarisations.", "The onsets rest on HSE06's gap, which is too narrow in such halides, and leave out excitons, which lower a real edge and so take back part of that error. In our tests on five, that gap lay from 1.5 eV under the measured edge of absorption to 0.3 above it.", "The remaining notes are on the crystal's structure and ground state.", "The gap of a halide in r²SCAN+rVV10 is typically 25 to 35% too narrow, by our tests.", "With spin–orbit coupling a gap in r²SCAN+rVV10 is usually too narrow, so it needn't be nearer the real one than the gap without."], "caution": "Some of these results are doubtful; see the notes after them.", "structure": {"cell": {"a": 9.283, "c": 18.686}, "sites": [["Sr", "3a", 0, 0, 0], ["Sr", "9e", 0.5, 0, 0], ["I", "6c", 0, 0, 0.2329], ["Br", "18h", 0.1642, 0.8358, 0.5873]], "relaxed_in": "r²SCAN+rVV10", "starting_structure": "a calculated one from the Alexandria database"}, "values": {"refractive_index_at_long_wavelengths": 1.77, "electronic_permittivity": 3.15, "refractive_index_at_589_nm": 1.81, "refractive_index_at_589_nm_by_polarisation": {"across c": 1.82, "along c": 1.8}, "birefringence_at_long_wavelengths": 0.021, "birefringence_at_589_nm": 0.021, "abbe_number": 31, "onset_of_direct_absorption_at_1_per_μm_eV": 5.2, "onset_above_band_gap_eV": 0.1, "onset_of_direct_absorption_at_10_per_μm_eV": 5.84, "direct_absorption_at_589_nm_per_μm": 0, "efficiency_of_an_ideal_solar_cell_0.5_μm_thick_by_direct_absorption_percent": 0.0}, "ground_state": {"method": "r²SCAN+rVV10", "program": "dft", "energy_above_hull_meV_per_atom": 66, "magnetic_order": "none"}, "notes_on_the_results": {"notes": ["Every transition is moved up by 0.57 eV, which makes the least direct gap 5.09 eV, as in HSE06. That is also its band gap.", "The transition across r²SCAN+rVV10's least direct gap, at Γ, is allowed: its Kane energy 2|p|²/m is 2.12 eV, as a mean over polarisations (0.00 across c and 6.4 along c).", "Some polarisation reaches 1 per μm at 5.11 eV, and at 5.55 eV all of them do, a spread of 0.44 eV. By axis, it is first reached at 5.55 eV across c and 5.11 eV along c.", "Up to 12 eV, the mean ε₂, smoothed by 0.1 eV, has a peak of 5.1 at 8.5 eV.", "Spin–orbit coupling, which is left out, narrows the least direct gap by 0.19 eV, and may move the onsets by as much."]}, "run_times": {"this_property": ["HSE06 single point with band energies (12 atoms, 16 k-points, bands at 1 k-point): 10 s on 16 vCPUs (AMD EPYC).", "r²SCAN+rVV10 single point with independent-particle optics (12 atoms, 50 k-points, 156 bands, k·p interpolation between the k-points): 2.1 min on 4 vCPUs (Intel Xeon).", "r²SCAN+rVV10 single point with independent-particle optics (12 atoms, 50 k-points, 1 k-point for the optics, 62 empty bands): 60 s on 4 vCPUs (Intel Xeon).", "Together these used 15 vCPU-minutes."]}}